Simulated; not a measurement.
{"formula": "CsAs4F13", "space_group": "I-4", "property": "relaxed structure and formation energy", "method": {"name": "r²SCAN", "program": "dft", "known_error": "On oxides and halides in our tests, it missed measured formation enthalpies by 0.07 eV per atom and volumes by 1% on average. Its competing phases and elements may have used one too. Put on one zero, their energies agreed within 0.13 meV per atom in nine of ten, but about one magnetic run in fifty ended in another state."}, "notes": ["A learned potential took the relaxation's first steps, and DFT finished it. No distortion of lower symmetry was looked for, except any that an order of spins or orbitals brings, so the crystal may be unstable against one.", "The hull is built from a list of measured and predicted phases of these elements, in the same method. Most of those were relaxed by a learned potential and then loosely by DFT, which in a few left the potential's cell as it was.", "A label such as F1 counts that element's sites, in the structure's order.", "The formation energy is relative to bcc Cs, black As (not its usual form) and F₂ molecules.", "Our list of phases has no other structure of this formula, so none was compared.", "The gap of a halide in r²SCAN is typically 25 to 35% too narrow, by our tests."], "structure": {"cell": {"a": 9.503, "c": 6.759}, "sites": [["Cs", "2a", 0, 0, 0], ["As", "8g", 0.0137, 0.3055, 0.4844], ["F", "2c", 0, 0.5, 0.25], ["F", "8g", 0.0764, 0.1658, 0.6367], ["F", "8g", 0.0835, 0.6463, 0.9237], ["F", "8g", 0.1141, 0.2409, 0.2885]], "relaxed_in": "r²SCAN", "before_relaxation": {"source": "a measured one from the Crystallography Open Database", "space_group": "I-4", "cell": {"a": 9.568, "c": 6.726}, "sites": [["Cs", "2a", 0, 0, 0], ["As", "8g", 0.0165, 0.3051, 0.4857], ["F", "2c", 0, 0.5, 0.25], ["F", "8g", 0.077, 0.1674, 0.6368], ["F", "8g", 0.0869, 0.6469, 0.9258], ["F", "8g", 0.1138, 0.2406, 0.2898]]}}, "values": {"formation_energy_eV_per_atom": -2.396, "energy_above_hull_meV_per_atom": 0, "cohesive_energy_eV_per_atom": 3.71, "band_gap_eV": 5.84, "gap_is_direct": false, "least_direct_gap_eV": 6.05, "density_g_per_cm3": 3.7, "volume_Å3_per_atom": 16.95, "magnetic_order": "none", "dimensions_of_bonding": 3, "is_polar": false, "nearest_neighbours_Å": {"As–F": 1.74, "Cs–F": 3.01}, "neighbours": {"Cs": "12 F (4 at 3.01, 4 at 3.20 and 4 at 3.49 Å) [distorted CsF₁₂ cuboctahedron]", "As": "4 F (3 at 1.74 to 1.78 and 1 at 2.44 Å) [AsF₃ trigonal pyramid]", "F1": "4 As at 2.44 Å", "F2": "1 As at 1.78 Å and 1 Cs at 3.01 Å", "F3": "1 As at 1.76 Å and 1 Cs at 3.49 Å", "F4": "1 As at 1.74 Å and 1 Cs at 3.20 Å"}, "lowest_mixture_of_other_formulas": [{"formula": "CsAs2F7", "space_group": "C2/c", "share_of_atoms": 0.556, "formation_energy_eV_per_atom": -2.462, "structure_is_by_analogy": true}, {"formula": "AsF3", "space_group": "Pna2_1", "share_of_atoms": 0.444, "formation_energy_eV_per_atom": -2.271, "structure_is_from": "the Materials Project"}], "energy_above_that_mixture_meV_per_atom": -19}, "measured": ["Measured at 200 K: a = 9.568 Å and c = 6.726 Å (Klampfer et al., Dalton Transactions, 2002; COD 7012392). The relaxed volume is 0.9% smaller. In the measured cell, the relaxed fractional coordinates put every atom within 0.04 Å of its measured place.", "Measured: volume 17.10 Å³/atom (200 K, diffraction)."], "notes_on_the_results": {"notes": ["Through its 4 F, As shares corners with 3 As (As–F–As 99 to 115°). That count leaves out Cs.", "The relaxed crystal is itself among the listed phases, one from the Materials Project, and the Materials Project or the COD lists a sample in its space group.", "No moments survive from a start with parallel spins.", "The band gap is indirect, from Γ to the zone-boundary point k = (1, 0, 0). The least direct gap lies at a point near k = (0.02, 0.03, 0.51). Here k is in the reciprocal axes of the conventional cell."]}, "run_times": {"relaxation_and_ground_state": ["r²SCAN single point (18 atoms, 32 k-points, spin-polarised): 16 s on 4 vCPUs (AMD EPYC).", "r²SCAN relaxation (18 atoms, 32 k-points, 8 steps): 24 s on 4 vCPUs (AMD EPYC).", "r²SCAN relaxation (18 atoms, 160 k-points, 2 steps): 16 s on 16 vCPUs (AMD EPYC).", "r²SCAN single point with band energies (18 atoms, 32 k-points, bands at 45 k-points): 10 s on 16 vCPUs (AMD EPYC).", "r²SCAN single point with band energies, 2 runs (18 atoms, 32 k-points): 15 s (bands at 12 k-points) and 16 s (bands at 15 k-points) on 4 vCPUs (AMD EPYC).", "Together these used 12 vCPU-minutes."]}}